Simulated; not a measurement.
{"formula": "Ag3PO4", "space_group": "I-42m", "property": "relaxed structure and formation energy", "method": {"name": "r²SCAN", "program": "dft", "known_error": "On oxides and halides in our tests, it missed measured formation enthalpies by 0.07 eV per atom and volumes by 1% on average. Its competing phases and elements may have used any of our builds. Put on one zero, their energies agreed within 0.13 meV per atom in nine of ten, but about one magnetic run in fifty ended in another state."}, "notes": ["A learned potential took the relaxation's first steps, and DFT finished it. No distortion of lower symmetry was looked for, except any that an order of spins or orbitals brings, so the crystal may be unstable against one.", "The hull is built from a list of measured and predicted phases of these elements, in the same method. Most of those were relaxed by a learned potential and then loosely by DFT, which in a few left the potential's cell as it was.", "In our tests the cohesive energies of 22 transition metals missed by 0.4 eV per atom on average, and a compound carries its elements' errors in proportion.", "A label such as Ag1 counts that element's sites, in the structure's order.", "The formation energy is relative to fcc Ag, black P (measured enthalpies usually start from red P or else from white P, which lies higher) and O₂ molecules.", "r²SCAN puts Cu's and Ag's filled d levels too high, so such a compound's gap is typically 0.8 to 1.5 eV too narrow, and can close."], "caution": "Some of these results are doubtful; see the notes after them.", "structure": {"cell": {"a": 4.874, "c": 9.634}, "sites": [["Ag", "2a", 0, 0, 0], ["Ag", "4d", 0, 0.5, 0.25], ["P", "2b", 0, 0, 0.5], ["O", "8i", 0.1831, 0.1831, 0.4074]], "relaxed_in": "r²SCAN", "before_relaxation": {"source": "a calculated one from the Open Quantum Materials Database", "space_group": "I-42m", "cell": {"a": 4.92, "c": 9.599}, "sites": [["Ag", "2a", 0, 0, 0], ["Ag", "4d", 0, 0.5, 0.25], ["P", "2b", 0, 0, 0.5], ["O", "8i", 0.1832, 0.1832, 0.4069]]}}, "values": {"formation_energy_eV_per_atom": -1.199, "energy_above_hull_meV_per_atom": 35, "cohesive_energy_eV_per_atom": 4.12, "band_gap_eV": 0.45, "gap_is_direct": false, "least_direct_gap_eV": 1.09, "density_g_per_cm3": 6.07, "volume_Å3_per_atom": 14.3, "magnetic_order": "none", "dimensions_of_bonding": 3, "is_polar": false, "nearest_neighbours_Å": {"P–O": 1.55, "Ag–O": 2.34}, "neighbours": {"Ag1": "4 O at 2.36 Å [AgO₄, with angles of 98 and 136°]", "Ag2": "4 O at 2.34 Å [AgO₄ tetrahedron, angles 99 to 115°]", "P": "4 O at 1.55 Å", "O": "1 P at 1.55 Å and 3 Ag (2 at 2.34 and 1 at 2.36 Å)"}, "shortest_distances_of_other_pairs_Å": {"Ag–Ag": 3.43}, "lowest_mixture_of_other_formulas": [{"formula": "Ag2PO4", "space_group": "Fddd", "share_of_atoms": 0.875, "formation_energy_eV_per_atom": -1.335, "structure_is_by_analogy": true}, {"formula": "Ag", "share_of_atoms": 0.125}], "energy_above_that_mixture_meV_per_atom": -30}, "measured": ["Measured on Ag3PO4 (P-43n): density 6.37 g/cm³.", "Measured on Ag3PO4 (P-43n): formation enthalpy -1.302 eV/atom (298 K).", "Measured on Ag3PO4 (cubic, P-43n): formation enthalpy -990 kJ/mol (298 K).", "Measured on Ag3PO4 (P-43n): formation enthalpy -1005 kJ/mol (298 K).", "Measured on Ag3PO4 (P-43n): volume 13.68 Å³/atom (diffraction)."], "notes_on_the_results": {"notes": ["With a gap as narrow as this crystal's, r²SCAN can put the wrong valley lowest, as it does in Ge.", "Through its 4 O, each Ag shares corners with 8 Ag (Ag–O–Ag 94 to 95°) and 4 P. Through its 4 O, P shares corners with 12 Ag.", "The crystal lies 35 meV per atom above another structure of this formula, one built by analogy with a form of Ag₃VO₄, in space group C2/c. That structure has a formation energy of −1.234 eV per atom and 13.8 Å³ per atom, and is listed with 16 atoms in its primitive cell. On its own mesh of k-points, that structure's gap is 0.8 eV in r²SCAN (a full calculation, which looks between those k-points, may find it up to 1 eV narrower, or closed).", "Another structure of this formula, a measured one (COD 1007043) in space group P-43n, lies 23 meV per atom below the crystal.", "No lower state came from starting with parallel or opposed spins.", "The band gap is indirect, from a point near k = (0.54, 0, 0) to Γ. The least direct gap lies at Γ. Here k is in the reciprocal axes of the conventional cell."]}, "run_times": {"relaxation_and_ground_state": ["The learned potential PET-MAD, first guess at the structure, which DFT may not use (8 atoms): 9 s on 4 vCPUs (Intel Xeon).", "r²SCAN single point, 5 runs (8 atoms): from 5 s (5×5×5 k-mesh, light settings) to 13 s (400 k-points) on 4 vCPUs (AMD EPYC), summing to 47 s.", "r²SCAN relaxation (8 atoms, 147 k-points, 5 steps): 12 s on 4 vCPUs (AMD EPYC).", "r²SCAN single point with band energies, 2 runs (8 atoms, 200 k-points): 9 s (bands at 11 k-points) and 17 s (bands at 113 k-points) on 4 vCPUs (AMD EPYC).", "Together these used 6.3 vCPU-minutes."]}}